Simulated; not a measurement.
{"formula": "ScIrGe", "space_group": "Pnma", "property": "optical response and colour of a metal", "method": {"name": "r²SCAN", "program": "dft", "known_error": "In our tests on 21 metals, its reflectance near 633 nm missed the measured one by 4 percentage points in the median, but by 19 to 28 in copper, TiN and AuAl₂, and in an earlier test by 38 in VN."}, "notes": ["The spectrum is that of independent particles, without local fields or spin–orbit coupling. The free electrons' damping isn't calculated, but taken as 0.1 eV. The transitions between bands are smeared by 0.1 eV, and their lifetimes, which would smooth peaks and dips, are left out.", "A reflectance is a flat surface's at normal incidence, and the colour is that of its mirror reflection in daylight. They and ε are means over polarisations. The film is free-standing and has that mean ε, and the sunlight is AM1.5G. The sphere is far smaller than the wavelength, and a value for a range is a mean over photon energy.", "The lowest plasmon is taken as the first energy at which ε₁ rises through zero with an ε₂ under 2, or under 5 if that zero is sharp. The strongest peak of energy loss can lie far higher. Over 8 eV ε₁ often grazes zero, so the plasmon can be many eV wide, and another zero could have counted. Its energy hasn't been tested against measurement."], "structure": {"cell": {"a": 6.491, "b": 4.131, "c": 7.453}, "sites": [["Sc", "4c", 0.0143, 0.25, 0.1895], ["Ir", "4c", 0.1621, 0.25, 0.5576], ["Ge", "4c", 0.283, 0.25, 0.8785]], "relaxed_in": "r²SCAN", "starting_structure": "a calculated one from the Materials Project"}, "values": {"unscreened_plasma_energy_of_free_electrons_eV": 1.81, "least_unscreened_plasma_energy_over_polarisations_eV": 1.45, "polarisation_of_plasmon_and_onset": "along c", "lowest_plasmon_eV": 19.67, "interband_onset_eV": null, "reflectance_percent": {"450 nm": 45, "550 nm": 45, "633 nm": 47, "650 nm": 47}, "permittivity_at_633_nm": {"ε1": 12, "ε2": 18}, "interband_ε2": {"0.5 eV": 12, "0.75 eV": 22, "1 eV": 22, "1.25 eV": 20, "1.5 eV": 19, "2 eV": 18, "3 eV": 15, "5 eV": 11}, "colour_CIELAB": {"L*": 74, "a*": 2, "b*": 1, "C*": 2}, "sunlight_absorbed_by_an_opaque_piece_percent": 52, "daylight_through_a_10_nm_film_percent": 25, "width_of_hyperbolic_range_eV": 0.0, "absorption_of_a_small_sphere_in_water_um2_per_um3": {"400 to 700 nm": 11, "700 to 1350 nm": 3.9}, "mean_interband_ε2_from_800_to_2500_nm": 20}, "ground_state": {"method": "r²SCAN", "program": "dft", "energy_above_hull_meV_per_atom": 0, "magnetic_order": "none"}, "notes_on_the_results": {"notes": ["The free electrons' plasma energy is 1.81 eV (1.5 along a, 1.9 along b and 2.1 along c). The plasmon is given for light polarised along c, where the crystal conducts best. That polarisation's ε₁ first rises through zero at 0.35 eV, but with an ε₂ of 24 that is too damped to count as a plasmon. The lowest zero that is sharp, or has little loss, is the plasmon at 19.67 eV.", "Up to 8 eV, the mean ε₂ of the transitions between bands has a local peak of 22 at 0.8 eV. For light polarised along c, the ε₂ of the transitions between bands is already over 1 at 0.3 eV, the lowest energy that is looked at, so no onset is given. A clear window, in which it stays under 1 just above the plasmon, is looked for only where the plasmon lies under 5 eV.", "At 633 nm, depending on the polarisation, it reflects 48% along a, 49% along b and 44% along c, a contrast of 5 points.", "The absorption of a small sphere of it in water has no strong, clear peak between 0.5 and 5 eV, but rises to 43 μm² per μm³ by 5 eV. The sphere's plasmon needs ε₁ near −3.5 and a small ε₂.", "From 5.66 eV to 6.36 eV, ε₁ is negative for one polarisation and positive for another, and that is the widest of several such stretches. But to count as hyperbolic it has to be larger in size than ε₂ in both, and no such range is 0.05 eV wide. Within that stretch it comes nearest at 6.16 eV, where ε is −0.72 + 6.5i along a, −0.58 + 7.3i along b and 0.63 + 8.3i along c."]}, "run_times": {"this_property": ["r²SCAN single point with independent-particle optics (12 atoms, 320 k-points, 100 empty bands): 46 min on 4 vCPUs (AMD EPYC)."]}}